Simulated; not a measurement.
{"formula": "SrAu4Cd2", "space_group": "I4/mmm", "property": "surface energy and work function", "of": {"face": "(2 1 1)", "termination": "Au, with Cd at 0.16 Å beneath it as cut"}, "method": {"name": "r²SCAN on a slab", "program": "dft", "known_error": "In our r²SCAN tests, work functions were 0.2 eV too low on average and up to 0.7 (37 faces of 16 crystals), and five elements' mean surface energies within 21% of measurement; compounds' are untested."}, "notes": ["The surface stress is rough: in our test on one face of a metal, it went from 0.8 to 1.9 N/m with the mesh and the thickness.", "The slab is bare and stoichiometric. A learned potential (PET-OMat) chose its cut and starting positions, from which r²SCAN relaxed it. A reconstruction may have been missed, and no other thickness was tried.", "The values leave out spin–orbit coupling."], "values": {"surface_energy_J_per_m2": 0.78, "work_function_eV": 3.86, "tensile_surface_stress_averaged_over_directions_N_per_m": 0.3, "outer_atoms_move_out_from_slab_middle_A": {"Au": -0.37}}, "structure": {"cell": {"a": 7.252, "c": 5.608}, "sites": [["Sr", "2a", 0, 0, 0], ["Au", "8h", 0.3058, 0.3058, 0], ["Cd", "4d", 0, 0.5, 0.25]], "relaxed_in": "r²SCAN", "starting_structure": "a calculated one from the Materials Cloud three-dimensional crystals database, as copied in the data set Massive Atomic Diversity", "slab": {"atoms": 28, "thickness_A": 11.2, "surface_cell": {"a": 5.84, "b": 9.17, "gamma": 78.6}}}, "ground_state": {"method": "r²SCAN", "program": "dft", "energy_above_hull_meV_per_atom": 0, "magnetic_order": "none"}, "notes_on_the_results": {"notes": ["The cut breaks 15.2 Au–Cd (2.98 Å), 11.4 Sr–Au (3.14 to 3.44 Å), 7.6 Au–Au (2.82 to 3.03 Å) and 1.9 Cd–Cd (2.80 Å) bonds per nm², for the two new faces together."]}, "run_times": {"this_property": ["The learned potential PET-OMat, first guess at the structure, which DFT may not use (7 atoms): 8 s on 4 vCPUs (AMD EPYC).", "The learned potential PET-OMat, screening and relaxations of candidate slabs, 4 runs (at most 112 atoms): from 37 s (1 face) to 2.2 min (12 faces) on 16 vCPUs, summing to 4.3 min.", "r²SCAN relaxation in a fixed cell, 5 runs (cell with vacuum, 4 steps): from 37 s (21 atoms, 49 k-points) to 4.8 min (42 atoms, 28 k-points) on 16 vCPUs (Intel Xeon), summing to 10 min.", "r²SCAN single point, 6 runs: from 56 s (14 atoms, 720 k-points) to 3.6 min (42 atoms, 60 k-points, cell with vacuum) on 16 vCPUs, summing to 11 min.", "r²SCAN single point, 3 runs (7 atoms): from 42 s (1,500 k-points) to 1.8 min (1,440 k-points) on 4 vCPUs, summing to 4.1 min.", "r²SCAN single point (14 atoms, 780 k-points): 5 s on one H100 GPU.", "Together these used 7.2 vCPU-hours and 5 s of an H100.", "These runs were for 5 cuts of its faces together."]}}